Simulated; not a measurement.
{"material": "amorphous La₀.₉Al₀.₁O₁.₅ on GaN", "family": "amorphous insulators on GaN and silicon carbide", "design": {"channel": "GaN", "host": "La", "guest": "Al", "share": 0.1, "nitrogen": 0}, "what": "one periodic stack of amorphous La₀.₉Al₀.₁O₁.₅ and GaN(0001), with two interfaces", "formula": "Al4Ga120La36H18N120O69", "method": "Quenched from the melt with the learned potential PET-MAD, and partly relaxed in r²SCAN with the channel's inner planes held. The barriers use this stack's line-up, HSE06 edges for the channel, and dielectric-dependent PBE0 edges for the vibrating glass. The channel is two mirrored halves, whose backs are capped with hydrogen and face each other across a gap.", "check_against_measurements": {"summary": "Barriers for holes were compared with 18 photoemission values from three groups, mostly of simple oxides on GaN. A change of insulator within one group's values was 0.63 eV off, against 1.03 eV for predicting no change, but among the metal oxides alone it was hardly better than predicting no change. Barriers for electrons failed the same check (1.6 eV off, no better than no change), and oxynitrides, the interface's own dipole and the other properties are unchecked.", "properties": {"barrier for holes": {"bar": "missed, with an error in a change of 0.63 eV, where 0.5 was allowed and predicting no change gives 1.03", "least_change_taken_as_resolved": "0.65 eV"}}, "failed": {"barrier for electrons": "an error in a change of 1.63 eV, against a bar of 0.50 and 1.60 for predicting no change"}}, "known_limit": "Against 12 measured cases on GaN and SiC, ten of this method's conduction edges were within about 0.8 eV, as often high as low. MgO's was about 3 eV too low, and that of an oxide of Al and Ti 1.5 eV too high. So a change in the barrier for electrons between insulators was no better than predicting none.", "caveats": ["By our own rule, a cell is partly crystallised if its cations' strongest Bragg peak is over half a perfect crystal's. Glassy ones have 0.15 to 0.4 of it, and some lie between.", "The hybrid's gaps of these glasses can miss those of real films by about 2 eV either way. Silica's is 9.9 eV against a measured 8.9 (Afanas'ev and Stesmans, 2000), and MgO's barriers on GaN are 2.3 eV for holes and 0.1 for electrons, against a measured 1.2 and 2.8 (Supardan and colleagues, 2019)."], "against_photoemission": "This very pair wasn't compared. In the check's La₂O₃ on GaN, the barrier for holes is 0.97 eV below one group's measured value. This design may miss by another amount.", "quench_ps": 13.8, "partly_crystallised": false, "strongest_bragg_peak_of_the_cations": 0.268, "barriers_ev": {"electrons": 1.707, "holes": 0.418}, "r2scan_gap_at_one_k_point_ev": 2.12, "largest_force_left_ev_angstrom": 0.241, "structure_from_learned_potential": {"lattice_angstrom": [[9.567, 5.524, 0.0], [-9.567, 5.524, 0.0], [0.0, 0.0, 48.827]], "sites_fractional": [["Ga", 0.0012, 0.4956, 0.5682], ["Ga", 0.1679, 0.827, 0.5784], ["Ga", 0.9875, 0.9949, 0.5762], ["Ga", 0.1657, 0.3441, 0.5758], ["Ga", 0.3493, 0.6631, 0.5728], ["Ga", 0.3304, 0.168, 0.5694], ["Ga", 0.5024, 0.5176, 0.5724], ["Ga", 0.653, 0.8203, 0.5701], ["Ga", 0.5063, 0.9988, 0.5769], ["Ga", 0.663, 0.3336, 0.5768], ["Ga", 0.8386, 0.6678, 0.5761], ["Ga", 0.8285, 0.1681, 0.5755], ["N", 0.1743, 0.6639, 0.563], ["N", 0.3346, 0.9996, 0.5644], ["N", 0.1604, 0.1677, 0.5641], ["N", 0.3302, 0.4939, 0.5588], ["N", 0.4959, 0.8361, 0.5588], ["N", 0.4976, 0.3408, 0.5628], ["N", 0.6768, 0.6668, 0.5593], ["N", 0.8225, 0.9965, 0.5618], ["N", 0.6626, 0.1693, 0.5619], ["N", 0.8337, 0.4983, 0.5623], ["N", 0.0059, 0.8354, 0.5629], ["N", 0.9969, 0.3282, 0.5598], ["Ga", 0.1691, 0.6681, 0.5213], ["Ga", 0.3339, 0.998, 0.522], ["Ga", 0.1641, 0.1669, 0.5218], ["Ga", 0.3324, 0.4988, 0.5199], ["Ga", 0.4995, 0.8345, 0.5198], ["Ga", 0.5014, 0.3355, 0.5213], ["Ga", 0.6687, 0.6666, 0.52], ["Ga", 0.8324, 0.0004, 0.5215], ["Ga", 0.6663, 0.1668, 0.5221], ["Ga", 0.8316, 0.4998, 0.5213], ["Ga", 0.0008, 0.8336, 0.5225], ["Ga", 0.9994, 0.3312, 0.5203], ["N", 0.0, 0.5, 0.5083], ["N", 0.1667, 0.8333, 0.5083], ["N", 0.0, 0.0, 0.5083], ["N", 0.1667, 0.3333, 0.5083], ["N", 0.3333, 0.6667, 0.5083], ["N", 0.3333, 0.1667, 0.5083], ["N", 0.5, 0.5, 0.5083], ["N", 0.6667, 0.8333, 0.5083], ["N", 0.5, 0.0, 0.5083], ["N", 0.6667, 0.3333, 0.5083], ["N", 0.8333, 0.6667, 0.5083], ["N", 0.8333, 0.1667, 0.5083], ["Ga", 0.0, 0.5, 0.4682], ["Ga", 0.1667, 0.8333, 0.4682], ["Ga", 0.0, 0.0, 0.4682], ["Ga", 0.1667, 0.3333, 0.4682], ["Ga", 0.3333, 0.6667, 0.4682], ["Ga", 0.3333, 0.1667, 0.4682], ["Ga", 0.5, 0.5, 0.4682], ["Ga", 0.6667, 0.8333, 0.4682], ["Ga", 0.5, 0.0, 0.4682], ["Ga", 0.6667, 0.3333, 0.4682], ["Ga", 0.8333, 0.6667, 0.4682], ["Ga", 0.8333, 0.1667, 0.4682], ["N", 0.1667, 0.6667, 0.4551], ["N", 0.3333, 1.0, 0.4551], ["N", 0.1667, 0.1667, 0.4551], ["N", 0.3333, 0.5, 0.4551], ["N", 0.5, 0.8333, 0.4551], ["N", 0.5, 0.3333, 0.4551], ["N", 0.6667, 0.6667, 0.4551], ["N", 0.8333, 1.0, 0.4551], ["N", 0.6667, 0.1667, 0.4551], ["N", 0.8333, 0.5, 0.4551], ["N", 0.0, 0.8333, 0.4551], ["N", 1.0, 0.3333, 0.4551], ["Ga", 0.1667, 0.6667, 0.4151], ["Ga", 0.3333, 1.0, 0.4151], ["Ga", 0.1667, 0.1667, 0.4151], ["Ga", 0.3333, 0.5, 0.4151], ["Ga", 0.5, 0.8333, 0.4151], ["Ga", 0.5, 0.3333, 0.4151], ["Ga", 0.6667, 0.6667, 0.4151], ["Ga", 0.8333, 1.0, 0.4151], ["Ga", 0.6667, 0.1667, 0.4151], ["Ga", 0.8333, 0.5, 0.4151], ["Ga", 0.0, 0.8333, 0.4151], ["Ga", 1.0, 0.3333, 0.4151], ["N", 0.0, 0.5, 0.4019], ["N", 0.1667, 0.8333, 0.4019], ["N", 0.0, 0.0, 0.4019], ["N", 0.1667, 0.3333, 0.4019], ["N", 0.3333, 0.6667, 0.4019], ["N", 0.3333, 0.1667, 0.4019], ["N", 0.5, 0.5, 0.4019], ["N", 0.6667, 0.8333, 0.4019], ["N", 0.5, 0.0, 0.4019], ["N", 0.6667, 0.3333, 0.4019], ["N", 0.8333, 0.6667, 0.4019], ["N", 0.8333, 0.1667, 0.4019], ["Ga", 0.0, 0.5, 0.3619], ["Ga", 0.1667, 0.8333, 0.3619], ["Ga", 0.0, 0.0, 0.3619], ["Ga", 0.1667, 0.3333, 0.3619], ["Ga", 0.3333, 0.6667, 0.3619], ["Ga", 0.3333, 0.1667, 0.3619], ["Ga", 0.5, 0.5, 0.3619], ["Ga", 0.6667, 0.8333, 0.3619], ["Ga", 0.5, 0.0, 0.3619], ["Ga", 0.6667, 0.3333, 0.3619], ["Ga", 0.8333, 0.6667, 0.3619], ["Ga", 0.8333, 0.1667, 0.3619], ["N", 0.1667, 0.6667, 0.3488], ["N", 0.3333, 1.0, 0.3488], ["N", 0.1667, 0.1667, 0.3488], ["N", 0.3333, 0.5, 0.3488], ["N", 0.5, 0.8333, 0.3488], ["N", 0.5, 0.3333, 0.3488], ["N", 0.6667, 0.6667, 0.3488], ["N", 0.8333, 1.0, 0.3488], ["N", 0.6667, 0.1667, 0.3488], ["N", 0.8333, 0.5, 0.3488], ["N", 0.0, 0.8333, 0.3488], ["N", 1.0, 0.3333, 0.3488], ["H", 0.3333, 1.0, 0.3279], ["H", 0.1667, 0.1667, 0.3279], ["H", 0.3333, 0.5, 0.3279], ["H", 0.5, 0.8333, 0.3279], ["H", 0.6667, 0.6667, 0.3279], ["H", 0.6667, 0.1667, 0.3279], ["H", 0.8333, 0.5, 0.3279], ["H", 0.0, 0.8333, 0.3279], ["H", 1.0, 0.3333, 0.3279], ["Ga", 0.0036, 0.5074, 0.0023], ["Ga", 0.1724, 0.8368, 0.0028], ["Ga", 0.0046, 0.0008, 0.9985], ["Ga", 0.1702, 0.3342, 0.9969], ["Ga", 0.3358, 0.6651, 0.0025], ["Ga", 0.3401, 0.1695, 0.9977], ["Ga", 0.5073, 0.4979, 0.9987], ["Ga", 0.6631, 0.8263, 0.0001], ["Ga", 0.5009, 0.9994, 0.009], ["Ga", 0.672, 0.3347, 0.9972], ["Ga", 0.8364, 0.669, 0.9982], ["Ga", 0.8308, 0.1584, 0.0001], ["N", 0.1713, 0.6689, 0.0152], ["N", 0.3368, 0.0052, 0.0144], ["N", 0.1717, 0.1691, 0.0115], ["N", 0.3375, 0.4971, 0.0122], ["N", 0.5009, 0.8325, 0.0147], ["N", 0.5059, 0.3319, 0.0122], ["N", 0.6696, 0.6645, 0.0131], ["N", 0.8336, 0.9944, 0.0127], ["N", 0.6691, 0.168, 0.0131], ["N", 0.8332, 0.5009, 0.0126], ["N", 0.0027, 0.8339, 0.0129], ["N", 0.0002, 0.3327, 0.0112], ["Ga", 0.1671, 0.6668, 0.0545], ["Ga", 0.3319, 0.0014, 0.0546], ["Ga", 0.1674, 0.1672, 0.0521], ["Ga", 0.3338, 0.498, 0.0527], ["Ga", 0.5005, 0.8313, 0.0549], ["Ga", 0.5008, 0.3331, 0.0524], ["Ga", 0.6671, 0.6656, 0.0529], ["Ga", 0.8338, 0.9988, 0.0528], ["Ga", 0.6696, 0.1701, 0.054], ["Ga", 0.8325, 0.5005, 0.0528], ["Ga", 0.9989, 0.8332, 0.053], ["Ga", 0.0011, 0.3333, 0.0525], ["N", 0.0, 0.5, 0.0663], ["N", 0.1667, 0.8333, 0.0663], ["N", 0.0, 0.0, 0.0663], ["N", 0.1667, 0.3333, 0.0663], ["N", 0.3333, 0.6667, 0.0663], ["N", 0.3333, 0.1667, 0.0663], ["N", 0.5, 0.5, 0.0663], ["N", 0.6667, 0.8333, 0.0663], ["N", 0.5, 0.0, 0.0663], ["N", 0.6667, 0.3333, 0.0663], ["N", 0.8333, 0.6667, 0.0663], ["N", 0.8333, 0.1667, 0.0663], ["Ga", 0.0, 0.5, 0.1064], ["Ga", 0.1667, 0.8333, 0.1064], ["Ga", 0.0, 0.0, 0.1064], ["Ga", 0.1667, 0.3333, 0.1064], ["Ga", 0.3333, 0.6667, 0.1064], ["Ga", 0.3333, 0.1667, 0.1064], ["Ga", 0.5, 0.5, 0.1064], ["Ga", 0.6667, 0.8333, 0.1064], ["Ga", 0.5, 0.0, 0.1064], ["Ga", 0.6667, 0.3333, 0.1064], ["Ga", 0.8333, 0.6667, 0.1064], ["Ga", 0.8333, 0.1667, 0.1064], ["N", 0.1667, 0.6667, 0.1195], ["N", 0.3333, 1.0, 0.1195], ["N", 0.1667, 0.1667, 0.1195], ["N", 0.3333, 0.5, 0.1195], ["N", 0.5, 0.8333, 0.1195], ["N", 0.5, 0.3333, 0.1195], ["N", 0.6667, 0.6667, 0.1195], ["N", 0.8333, 1.0, 0.1195], ["N", 0.6667, 0.1667, 0.1195], ["N", 0.8333, 0.5, 0.1195], ["N", 0.0, 0.8333, 0.1195], ["N", 1.0, 0.3333, 0.1195], ["Ga", 0.1667, 0.6667, 0.1596], ["Ga", 0.3333, 1.0, 0.1596], ["Ga", 0.1667, 0.1667, 0.1596], ["Ga", 0.3333, 0.5, 0.1596], ["Ga", 0.5, 0.8333, 0.1596], ["Ga", 0.5, 0.3333, 0.1596], ["Ga", 0.6667, 0.6667, 0.1596], ["Ga", 0.8333, 1.0, 0.1596], ["Ga", 0.6667, 0.1667, 0.1596], ["Ga", 0.8333, 0.5, 0.1596], ["Ga", 0.0, 0.8333, 0.1596], ["Ga", 1.0, 0.3333, 0.1596], ["N", 0.0, 0.5, 0.1727], ["N", 0.1667, 0.8333, 0.1727], ["N", 0.0, 0.0, 0.1727], ["N", 0.1667, 0.3333, 0.1727], ["N", 0.3333, 0.6667, 0.1727], ["N", 0.3333, 0.1667, 0.1727], ["N", 0.5, 0.5, 0.1727], ["N", 0.6667, 0.8333, 0.1727], ["N", 0.5, 0.0, 0.1727], ["N", 0.6667, 0.3333, 0.1727], ["N", 0.8333, 0.6667, 0.1727], ["N", 0.8333, 0.1667, 0.1727], ["Ga", 0.0, 0.5, 0.2128], ["Ga", 0.1667, 0.8333, 0.2128], ["Ga", 0.0, 0.0, 0.2128], ["Ga", 0.1667, 0.3333, 0.2128], ["Ga", 0.3333, 0.6667, 0.2128], ["Ga", 0.3333, 0.1667, 0.2128], ["Ga", 0.5, 0.5, 0.2128], ["Ga", 0.6667, 0.8333, 0.2128], ["Ga", 0.5, 0.0, 0.2128], ["Ga", 0.6667, 0.3333, 0.2128], ["Ga", 0.8333, 0.6667, 0.2128], ["Ga", 0.8333, 0.1667, 0.2128], ["N", 0.1667, 0.6667, 0.2259], ["N", 0.3333, 1.0, 0.2259], ["N", 0.1667, 0.1667, 0.2259], ["N", 0.3333, 0.5, 0.2259], ["N", 0.5, 0.8333, 0.2259], ["N", 0.5, 0.3333, 0.2259], ["N", 0.6667, 0.6667, 0.2259], ["N", 0.8333, 1.0, 0.2259], ["N", 0.6667, 0.1667, 0.2259], ["N", 0.8333, 0.5, 0.2259], ["N", 0.0, 0.8333, 0.2259], ["N", 1.0, 0.3333, 0.2259], ["H", 0.3333, 1.0, 0.2468], ["H", 0.1667, 0.1667, 0.2468], ["H", 0.3333, 0.5, 0.2468], ["H", 0.5, 0.8333, 0.2468], ["H", 0.6667, 0.6667, 0.2468], ["H", 0.6667, 0.1667, 0.2468], ["H", 0.8333, 0.5, 0.2468], ["H", 0.0, 0.8333, 0.2468], ["H", 1.0, 0.3333, 0.2468], ["La", 0.7971, 0.1405, 0.7491], ["La", 0.6242, 0.3056, 0.7082], ["O", 0.2081, 0.188, 0.7652], ["La", 0.655, 0.0107, 0.812], ["O", 0.884, 0.6619, 0.8994], ["La", 0.6664, 0.1746, 0.6426], ["O", 0.5383, 0.0253, 0.851], ["O", 0.0099, 0.9997, 0.9609], ["O", 0.6538, 0.3049, 0.8992], ["La", 0.6739, 0.5092, 0.6468], ["O", 0.8438, 0.6777, 0.9601], ["O", 0.8073, 0.7282, 0.8237], ["La", 0.4345, 0.5925, 0.9348], ["O", 0.6292, 0.7442, 0.9064], ["O", 0.4725, 0.5638, 0.7566], ["O", 0.5472, 0.9708, 0.612], ["O", 0.7584, 0.3893, 0.6691], ["O", 0.8213, 0.9904, 0.7813], ["O", 0.1624, 0.338, 0.9584], ["O", 0.695, 0.8683, 0.8503], ["O", 0.5372, 0.5559, 0.8429], ["La", 0.6749, 0.4479, 0.8365], ["O", 0.8518, 0.2159, 0.6113], ["O", 0.5216, 0.4896, 0.961], ["La", 0.8399, 0.9142, 0.6993], ["O", 0.6183, 0.7963, 0.9638], ["La", 0.4139, 0.3822, 0.7862], ["O", 0.9847, 0.9787, 0.9069], ["O", 0.1721, 0.702, 0.9184], ["O", 0.1579, 0.7879, 0.6151], ["La", 0.0606, 0.1149, 0.8111], ["La", 0.0379, 0.8293, 0.9341], ["La", 0.4552, 0.9118, 0.7026], ["O", 0.1748, 0.1225, 0.647], ["La", 0.3076, 0.0579, 0.8549], ["O", 0.8088, 0.137, 0.9626], ["La", 0.7099, 0.7507, 0.765], ["O", 0.5054, 0.6666, 0.5977], ["O", 0.7477, 0.2541, 0.7889], ["Al", 0.7028, 0.3627, 0.7695], ["O", 0.886, 0.4489, 0.8439], ["Al", 0.6429, 0.7219, 0.8291], ["O", 0.6585, 0.0352, 0.9075], ["Al", 0.1224, 0.2446, 0.7423], ["O", 0.2843, 0.6544, 0.726], ["O", 0.1846, 0.9863, 0.8082], ["La", 0.0751, 0.7814, 0.7203], ["O", 0.3008, 0.9873, 0.7212], ["La", 0.0168, 0.8617, 0.6401], ["O", 0.6508, 0.1096, 0.7146], ["La", 0.0704, 0.4618, 0.7106], ["O", 0.8258, 0.6627, 0.6129], ["La", 0.96, 0.342, 0.9425], ["O", 0.6925, 0.3307, 0.9592], ["O", 0.4672, 0.104, 0.6741], ["O", 0.5563, 0.7521, 0.8021], ["O", 0.7613, 0.7494, 0.6618], ["La", 0.6965, 0.502, 0.9295], ["La", 0.3063, 0.4112, 0.8597], ["La", 0.4413, 0.5695, 0.7093], ["La", 0.3346, 0.0381, 0.7686], ["O", 0.0409, 0.3304, 0.7592], ["O", 0.7755, 0.0353, 0.6607], ["Al", 0.1896, 0.6873, 0.9533], ["La", 0.5134, 0.8329, 0.879], ["O", 0.0275, 0.5475, 0.9646], ["La", 0.7803, 0.2183, 0.8734], ["O", 0.8687, 0.7705, 0.7333], ["O", 0.3594, 0.1613, 0.9604], ["O", 0.5032, 0.4128, 0.6857], ["La", 0.8927, 0.835, 0.8712], ["O", 0.3224, 0.6644, 0.9648], ["O", 0.1061, 0.4152, 0.6679], ["O", 0.8875, 0.1771, 0.8319], ["O", 0.6963, 0.4935, 0.7891], ["O", 0.1651, 0.7948, 0.7659], ["O", 0.0928, 0.8114, 0.8553], ["O", 0.6314, 0.3295, 0.6134], ["La", 0.2827, 0.1487, 0.686], ["O", 0.1712, 0.4143, 0.6101], ["La", 0.9955, 0.386, 0.8068], ["O", 0.1092, 0.6633, 0.6823], ["La", 0.0818, 0.6048, 0.8766], ["O", 0.3243, 0.0693, 0.9042], ["O", 0.3026, 0.6168, 0.8716], ["La", 0.2085, 0.6241, 0.645], ["O", 0.1596, 0.1449, 0.8542], ["O", 0.5267, 0.2744, 0.7565], ["O", 0.8146, 0.3995, 0.74], ["O", 0.2322, 0.3592, 0.7166], ["La", 0.2167, 0.1859, 0.9289], ["La", 0.6334, 0.835, 0.6377], ["O", 0.9438, 0.984, 0.6124], ["La", 0.7828, 0.9448, 0.9359], ["O", 0.0592, 0.9249, 0.6873], ["La", 0.3352, 0.7016, 0.7745], ["O", 0.3593, 0.3917, 0.9051], ["O", 0.4525, 0.274, 0.827], ["O", 0.2065, 0.843, 0.9658], ["O", 0.6243, 0.8164, 0.7237], ["O", 0.9826, 0.3639, 0.8964], ["O", 0.1562, 0.6234, 0.8089], ["La", 0.0251, 0.214, 0.6394], ["O", 0.9721, 0.1244, 0.7233], ["La", 0.0406, 0.7479, 0.8078], ["La", 0.5193, 0.127, 0.9306], ["O", 0.2084, 0.3579, 0.8125], ["O", 0.4804, 0.941, 0.7747], ["O", 0.4336, 0.7363, 0.6663]]}, "structure_after_r2scan": {"lattice_angstrom": [[9.567, 5.524, 0.0], [-9.567, 5.524, 0.0], [0.0, 0.0, 48.827]], "sites_fractional": [["Ga", 0.0157, 0.4908, 0.5751], ["Ga", 0.1656, 0.8279, 0.5779], ["Ga", 0.9832, 0.9942, 0.5766], ["Ga", 0.1625, 0.347, 0.5737], ["Ga", 0.3392, 0.6558, 0.5745], ["Ga", 0.3321, 0.1694, 0.5702], ["Ga", 0.5045, 0.5167, 0.5726], ["Ga", 0.6517, 0.8166, 0.5707], ["Ga", 0.5029, 0.9951, 0.5767], ["Ga", 0.6655, 0.3339, 0.5772], ["Ga", 0.8398, 0.6641, 0.5767], ["Ga", 0.8248, 0.1662, 0.5751], ["N", 0.173, 0.6674, 0.5623], ["N", 0.3332, 0.0001, 0.564], ["N", 0.1604, 0.169, 0.5649], ["N", 0.3331, 0.4939, 0.5588], ["N", 0.4925, 0.8294, 0.5598], ["N", 0.499, 0.3405, 0.5624], ["N", 0.6781, 0.6652, 0.5594], ["N", 0.8192, 0.9946, 0.5616], ["N", 0.6589, 0.1666, 0.5617], ["N", 0.8425, 0.4962, 0.5641], ["N", 0.0032, 0.8365, 0.563], ["N", 0.9922, 0.3225, 0.5588], ["Ga", 0.1674, 0.6667, 0.5221], ["Ga", 0.3334, 0.9977, 0.5223], ["Ga", 0.1639, 0.1671, 0.522], ["Ga", 0.3333, 0.4997, 0.52], ["Ga", 0.4985, 0.8334, 0.5207], ["Ga", 0.5018, 0.3357, 0.5215], ["Ga", 0.6692, 0.6666, 0.5203], ["Ga", 0.8316, 0.0004, 0.5217], ["Ga", 0.6658, 0.1668, 0.5222], ["Ga", 0.835, 0.4995, 0.523], ["Ga", 0.0004, 0.8334, 0.5228], ["Ga", 0.9983, 0.3323, 0.5203], ["N", 0.0, 0.5, 0.5083], ["N", 0.1667, 0.8333, 0.5083], ["N", 0.0, 0.0, 0.5083], ["N", 0.1667, 0.3333, 0.5083], ["N", 0.3333, 0.6667, 0.5083], ["N", 0.3333, 0.1667, 0.5083], ["N", 0.5, 0.5, 0.5083], ["N", 0.6667, 0.8333, 0.5083], ["N", 0.5, 0.0, 0.5083], ["N", 0.6667, 0.3333, 0.5083], ["N", 0.8333, 0.6667, 0.5083], ["N", 0.8333, 0.1667, 0.5083], ["Ga", 0.0, 0.5, 0.4682], ["Ga", 0.1667, 0.8333, 0.4682], ["Ga", 0.0, 0.0, 0.4682], ["Ga", 0.1667, 0.3333, 0.4682], ["Ga", 0.3333, 0.6667, 0.4682], ["Ga", 0.3333, 0.1667, 0.4682], ["Ga", 0.5, 0.5, 0.4682], ["Ga", 0.6667, 0.8333, 0.4682], ["Ga", 0.5, 0.0, 0.4682], ["Ga", 0.6667, 0.3333, 0.4682], ["Ga", 0.8333, 0.6667, 0.4682], ["Ga", 0.8333, 0.1667, 0.4682], ["N", 0.1667, 0.6667, 0.4551], ["N", 0.3333, 1.0, 0.4551], ["N", 0.1667, 0.1667, 0.4551], ["N", 0.3333, 0.5, 0.4551], ["N", 0.5, 0.8333, 0.4551], ["N", 0.5, 0.3333, 0.4551], ["N", 0.6667, 0.6667, 0.4551], ["N", 0.8333, 1.0, 0.4551], ["N", 0.6667, 0.1667, 0.4551], ["N", 0.8333, 0.5, 0.4551], ["N", 0.0, 0.8333, 0.4551], ["N", 1.0, 0.3333, 0.4551], ["Ga", 0.1667, 0.6667, 0.4151], ["Ga", 0.3333, 1.0, 0.4151], ["Ga", 0.1667, 0.1667, 0.4151], ["Ga", 0.3333, 0.5, 0.4151], ["Ga", 0.5, 0.8333, 0.4151], ["Ga", 0.5, 0.3333, 0.4151], ["Ga", 0.6667, 0.6667, 0.4151], ["Ga", 0.8333, 1.0, 0.4151], ["Ga", 0.6667, 0.1667, 0.4151], ["Ga", 0.8333, 0.5, 0.4151], ["Ga", 0.0, 0.8333, 0.4151], ["Ga", 1.0, 0.3333, 0.4151], ["N", 0.0, 0.5, 0.4019], ["N", 0.1667, 0.8333, 0.4019], ["N", 0.0, 0.0, 0.4019], ["N", 0.1667, 0.3333, 0.4019], ["N", 0.3333, 0.6667, 0.4019], ["N", 0.3333, 0.1667, 0.4019], ["N", 0.5, 0.5, 0.4019], ["N", 0.6667, 0.8333, 0.4019], ["N", 0.5, 0.0, 0.4019], ["N", 0.6667, 0.3333, 0.4019], ["N", 0.8333, 0.6667, 0.4019], ["N", 0.8333, 0.1667, 0.4019], ["Ga", 0.0, 0.5, 0.3619], ["Ga", 0.1667, 0.8333, 0.3619], ["Ga", 0.0, 0.0, 0.3619], ["Ga", 0.1667, 0.3333, 0.3619], ["Ga", 0.3333, 0.6667, 0.3619], ["Ga", 0.3333, 0.1667, 0.3619], ["Ga", 0.5, 0.5, 0.3619], ["Ga", 0.6667, 0.8333, 0.3619], ["Ga", 0.5, 0.0, 0.3619], ["Ga", 0.6667, 0.3333, 0.3619], ["Ga", 0.8333, 0.6667, 0.3619], ["Ga", 0.8333, 0.1667, 0.3619], ["N", 0.1667, 0.6667, 0.3488], ["N", 0.3333, 1.0, 0.3488], ["N", 0.1667, 0.1667, 0.3488], ["N", 0.3333, 0.5, 0.3488], ["N", 0.5, 0.8333, 0.3488], ["N", 0.5, 0.3333, 0.3488], ["N", 0.6667, 0.6667, 0.3488], ["N", 0.8333, 1.0, 0.3488], ["N", 0.6667, 0.1667, 0.3488], ["N", 0.8333, 0.5, 0.3488], ["N", 0.0, 0.8333, 0.3488], ["N", 1.0, 0.3333, 0.3488], ["H", 0.3333, 1.0, 0.3279], ["H", 0.1667, 0.1667, 0.3279], ["H", 0.3333, 0.5, 0.3279], ["H", 0.5, 0.8333, 0.3279], ["H", 0.6667, 0.6667, 0.3279], ["H", 0.6667, 0.1667, 0.3279], ["H", 0.8333, 0.5, 0.3279], ["H", 0.0, 0.8333, 0.3279], ["H", 1.0, 0.3333, 0.3279], ["Ga", 0.0025, 0.5069, 0.0028], ["Ga", 0.1691, 0.8374, 0.0027], ["Ga", 0.0017, 0.0011, 0.9985], ["Ga", 0.1667, 0.3358, 0.9968], ["Ga", 0.3349, 0.6685, 0.0021], ["Ga", 0.3372, 0.1704, 0.9973], ["Ga", 0.5066, 0.4995, 0.998], ["Ga", 0.6633, 0.8267, 0.0005], ["Ga", 0.5004, 0.0005, 0.0081], ["Ga", 0.671, 0.3364, 0.9963], ["Ga", 0.8364, 0.6698, 0.9979], ["Ga", 0.8301, 0.1587, 0.0004], ["N", 0.1702, 0.6704, 0.0154], ["N", 0.3358, 0.0059, 0.0141], ["N", 0.1699, 0.1707, 0.0116], ["N", 0.3366, 0.4997, 0.0117], ["N", 0.5004, 0.834, 0.0149], ["N", 0.5046, 0.3327, 0.0118], ["N", 0.6691, 0.6639, 0.0132], ["N", 0.8322, 0.9951, 0.0133], ["N", 0.668, 0.1697, 0.013], ["N", 0.832, 0.5012, 0.0127], ["N", 0.0007, 0.8349, 0.0133], ["N", 0.9985, 0.3328, 0.0121], ["Ga", 0.1671, 0.6671, 0.0543], ["Ga", 0.3319, 0.0016, 0.0541], ["Ga", 0.1672, 0.1675, 0.0518], ["Ga", 0.3338, 0.4984, 0.0522], ["Ga", 0.5004, 0.8318, 0.0546], ["Ga", 0.5009, 0.3333, 0.0518], ["Ga", 0.6671, 0.6653, 0.0526], ["Ga", 0.8337, 0.9989, 0.0529], ["Ga", 0.6693, 0.1703, 0.0535], ["Ga", 0.832, 0.5005, 0.0525], ["Ga", 0.9984, 0.8332, 0.0529], ["Ga", 0.0009, 0.3331, 0.0525], ["N", 0.0, 0.5, 0.0663], ["N", 0.1667, 0.8333, 0.0663], ["N", 0.0, 0.0, 0.0663], ["N", 0.1667, 0.3333, 0.0663], ["N", 0.3333, 0.6667, 0.0663], ["N", 0.3333, 0.1667, 0.0663], ["N", 0.5, 0.5, 0.0663], ["N", 0.6667, 0.8333, 0.0663], ["N", 0.5, 0.0, 0.0663], ["N", 0.6667, 0.3333, 0.0663], ["N", 0.8333, 0.6667, 0.0663], ["N", 0.8333, 0.1667, 0.0663], ["Ga", 0.0, 0.5, 0.1064], ["Ga", 0.1667, 0.8333, 0.1064], ["Ga", 0.0, 0.0, 0.1064], ["Ga", 0.1667, 0.3333, 0.1064], ["Ga", 0.3333, 0.6667, 0.1064], ["Ga", 0.3333, 0.1667, 0.1064], ["Ga", 0.5, 0.5, 0.1064], ["Ga", 0.6667, 0.8333, 0.1064], ["Ga", 0.5, 0.0, 0.1064], ["Ga", 0.6667, 0.3333, 0.1064], ["Ga", 0.8333, 0.6667, 0.1064], ["Ga", 0.8333, 0.1667, 0.1064], ["N", 0.1667, 0.6667, 0.1195], ["N", 0.3333, 1.0, 0.1195], ["N", 0.1667, 0.1667, 0.1195], ["N", 0.3333, 0.5, 0.1195], ["N", 0.5, 0.8333, 0.1195], ["N", 0.5, 0.3333, 0.1195], ["N", 0.6667, 0.6667, 0.1195], ["N", 0.8333, 1.0, 0.1195], ["N", 0.6667, 0.1667, 0.1195], ["N", 0.8333, 0.5, 0.1195], ["N", 0.0, 0.8333, 0.1195], ["N", 1.0, 0.3333, 0.1195], ["Ga", 0.1667, 0.6667, 0.1596], ["Ga", 0.3333, 1.0, 0.1596], ["Ga", 0.1667, 0.1667, 0.1596], ["Ga", 0.3333, 0.5, 0.1596], ["Ga", 0.5, 0.8333, 0.1596], ["Ga", 0.5, 0.3333, 0.1596], ["Ga", 0.6667, 0.6667, 0.1596], ["Ga", 0.8333, 1.0, 0.1596], ["Ga", 0.6667, 0.1667, 0.1596], ["Ga", 0.8333, 0.5, 0.1596], ["Ga", 0.0, 0.8333, 0.1596], ["Ga", 1.0, 0.3333, 0.1596], ["N", 0.0, 0.5, 0.1727], ["N", 0.1667, 0.8333, 0.1727], ["N", 0.0, 0.0, 0.1727], ["N", 0.1667, 0.3333, 0.1727], ["N", 0.3333, 0.6667, 0.1727], ["N", 0.3333, 0.1667, 0.1727], ["N", 0.5, 0.5, 0.1727], ["N", 0.6667, 0.8333, 0.1727], ["N", 0.5, 0.0, 0.1727], ["N", 0.6667, 0.3333, 0.1727], ["N", 0.8333, 0.6667, 0.1727], ["N", 0.8333, 0.1667, 0.1727], ["Ga", 0.0, 0.5, 0.2128], ["Ga", 0.1667, 0.8333, 0.2128], ["Ga", 0.0, 0.0, 0.2128], ["Ga", 0.1667, 0.3333, 0.2128], ["Ga", 0.3333, 0.6667, 0.2128], ["Ga", 0.3333, 0.1667, 0.2128], ["Ga", 0.5, 0.5, 0.2128], ["Ga", 0.6667, 0.8333, 0.2128], ["Ga", 0.5, 0.0, 0.2128], ["Ga", 0.6667, 0.3333, 0.2128], ["Ga", 0.8333, 0.6667, 0.2128], ["Ga", 0.8333, 0.1667, 0.2128], ["N", 0.1667, 0.6667, 0.2259], ["N", 0.3333, 1.0, 0.2259], ["N", 0.1667, 0.1667, 0.2259], ["N", 0.3333, 0.5, 0.2259], ["N", 0.5, 0.8333, 0.2259], ["N", 0.5, 0.3333, 0.2259], ["N", 0.6667, 0.6667, 0.2259], ["N", 0.8333, 1.0, 0.2259], ["N", 0.6667, 0.1667, 0.2259], ["N", 0.8333, 0.5, 0.2259], ["N", 0.0, 0.8333, 0.2259], ["N", 1.0, 0.3333, 0.2259], ["H", 0.3333, 1.0, 0.2468], ["H", 0.1667, 0.1667, 0.2468], ["H", 0.3333, 0.5, 0.2468], ["H", 0.5, 0.8333, 0.2468], ["H", 0.6667, 0.6667, 0.2468], ["H", 0.6667, 0.1667, 0.2468], ["H", 0.8333, 0.5, 0.2468], ["H", 0.0, 0.8333, 0.2468], ["H", 1.0, 0.3333, 0.2468], ["La", 0.7876, 0.1496, 0.7485], ["La", 0.6114, 0.3074, 0.7085], ["O", 0.1951, 0.1934, 0.7636], ["La", 0.6394, 0.0174, 0.8111], ["O", 0.8776, 0.6801, 0.8987], ["La", 0.6492, 0.1735, 0.643], ["O", 0.5157, 0.0316, 0.8494], ["O", 0.0002, 0.9992, 0.9614], ["O", 0.6392, 0.3204, 0.8964], ["La", 0.6615, 0.5083, 0.6468], ["O", 0.8458, 0.6783, 0.9602], ["O", 0.8039, 0.7523, 0.8215], ["La", 0.4129, 0.5826, 0.9353], ["O", 0.5909, 0.744, 0.9081], ["O", 0.4569, 0.5683, 0.7574], ["O", 0.5378, 0.9697, 0.6121], ["O", 0.7448, 0.3883, 0.6688], ["O", 0.8108, 0.9988, 0.7803], ["O", 0.1551, 0.3446, 0.9588], ["O", 0.6921, 0.8891, 0.8512], ["O", 0.5414, 0.5837, 0.8473], ["La", 0.6648, 0.4639, 0.8391], ["O", 0.8479, 0.2232, 0.6105], ["O", 0.5174, 0.4894, 0.9604], ["La", 0.8278, 0.9163, 0.7003], ["O", 0.6159, 0.7933, 0.9649], ["La", 0.3981, 0.3834, 0.7861], ["O", 0.9694, 0.9939, 0.9081], ["O", 0.1581, 0.6989, 0.9184], ["O", 0.1537, 0.7976, 0.6149], ["La", 0.0416, 0.1138, 0.8079], ["La", 0.0333, 0.8383, 0.9323], ["La", 0.444, 0.9117, 0.7038], ["O", 0.164, 0.1343, 0.6454], ["La", 0.2982, 0.0615, 0.853], ["O", 0.8078, 0.1365, 0.9633], ["La", 0.6976, 0.7551, 0.7664], ["O", 0.5075, 0.661, 0.5992], ["O", 0.733, 0.2568, 0.7883], ["Al", 0.6901, 0.3693, 0.77], ["O", 0.8718, 0.4539, 0.8435], ["Al", 0.6417, 0.742, 0.8303], ["O", 0.641, 0.045, 0.9074], ["Al", 0.1121, 0.2519, 0.7407], ["O", 0.2703, 0.6567, 0.7248], ["O", 0.1813, 0.9951, 0.8058], ["La", 0.063, 0.7858, 0.7197], ["O", 0.2888, 0.9944, 0.7195], ["La", 0.0053, 0.8626, 0.6402], ["O", 0.6407, 0.113, 0.7133], ["La", 0.0604, 0.4645, 0.7092], ["O", 0.8248, 0.6618, 0.6135], ["La", 0.9389, 0.3419, 0.9416], ["O", 0.6936, 0.3357, 0.9583], ["O", 0.4566, 0.1107, 0.6728], ["O", 0.5461, 0.761, 0.8035], ["O", 0.7487, 0.7487, 0.662], ["La", 0.6968, 0.5155, 0.9281], ["La", 0.3036, 0.4228, 0.8585], ["La", 0.4325, 0.5745, 0.7092], ["La", 0.3226, 0.0414, 0.7666], ["O", 0.0336, 0.3401, 0.7577], ["O", 0.7723, 0.0418, 0.6599], ["Al", 0.1792, 0.6888, 0.9531], ["La", 0.4954, 0.8346, 0.8779], ["O", 0.026, 0.5433, 0.9656], ["La", 0.7675, 0.2228, 0.8716], ["O", 0.863, 0.7832, 0.7345], ["O", 0.3474, 0.1622, 0.96], ["O", 0.495, 0.4174, 0.6851], ["La", 0.9147, 0.8801, 0.8678], ["O", 0.3212, 0.6802, 0.9648], ["O", 0.0965, 0.4203, 0.6652], ["O", 0.8732, 0.1839, 0.8306], ["O", 0.6825, 0.4968, 0.7905], ["O", 0.1539, 0.7967, 0.7642], ["O", 0.0926, 0.8177, 0.8535], ["O", 0.6183, 0.3274, 0.6131], ["La", 0.2734, 0.1547, 0.6847], ["O", 0.1535, 0.4717, 0.6014], ["La", 0.9822, 0.3905, 0.8061], ["O", 0.0929, 0.6692, 0.6809], ["La", 0.0681, 0.6088, 0.8757], ["O", 0.2985, 0.066, 0.9029], ["O", 0.2877, 0.6193, 0.8701], ["La", 0.1987, 0.6382, 0.6448], ["O", 0.1044, 0.0987, 0.8523], ["O", 0.515, 0.2805, 0.7568], ["O", 0.7995, 0.4058, 0.7402], ["O", 0.2226, 0.3636, 0.7149], ["La", 0.1945, 0.1865, 0.9293], ["La", 0.6234, 0.834, 0.6381], ["O", 0.9286, 0.9819, 0.6123], ["La", 0.7619, 0.9432, 0.9347], ["O", 0.0456, 0.932, 0.6864], ["La", 0.3228, 0.7037, 0.7741], ["O", 0.3279, 0.3878, 0.9044], ["O", 0.4305, 0.2983, 0.8314], ["O", 0.1901, 0.8411, 0.9657], ["O", 0.6114, 0.8182, 0.7238], ["O", 0.9625, 0.3685, 0.896], ["O", 0.1448, 0.6273, 0.8079], ["La", 0.9997, 0.2055, 0.6414], ["O", 0.9618, 0.1353, 0.7214], ["La", 0.0329, 0.7549, 0.8066], ["La", 0.5029, 0.1395, 0.9272], ["O", 0.1925, 0.3579, 0.8127], ["O", 0.4688, 0.9437, 0.7722], ["O", 0.4265, 0.7444, 0.6668]]}, "definitions": "The barrier for holes is the channel's valence edge less the insulator's, and that for electrons is the insulator's conduction edge less the channel's. By our own rule, the glass's valence edge passes over one filled level for every 20 anions, which in oxides usually puts it 0.2 to 0.7 eV under the highest, and with nitrogen can put it further. Its conduction edge passes over up to as many empty levels that are spread over fewer than ten atoms.", "run_times": ["r²SCAN and HSE06 on the channel's crystal (4 atoms): 11 s on 16 vCPUs (Intel Xeon).", "melt, quench and vibrations of the glass with PET-MAD, 6 runs (95 atoms): 807 to 944 s each on 4 vCPUs (Intel Xeon).", "r²SCAN relaxation of the glass in the DFT code, 6 runs (95 atoms): 131 to 1,472 s each on 16 vCPUs (AMD EPYC, Intel Xeon).", "levels of the glass in the DFT code, once with HSE06 and twice with dielectric-dependent PBE0, 6 runs (95 atoms): 270 to 1,296 s each on 16 vCPUs (AMD EPYC, Intel Xeon).", "melt and quench of the insulator on the channel with PET-MAD, 10 runs (277 atoms): 631 to 1,499 s each on 16 vCPUs (AMD EPYC, Intel Xeon).", "r²SCAN relaxation of the stack in the DFT code, 10 runs (367 atoms): 389 to 1,281 s each on 16 vCPUs (AMD EPYC, Intel Xeon)."]}